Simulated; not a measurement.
{"formula": "Y4Ni2InSn4", "space_group": "C2/m", "property": "electric field gradients and quadrupole couplings", "method": {"name": "r²SCAN", "program": "our DFT code", "known_error": "In our tests on 74 crystals, 83 quadrupole couplings of various elements lay typically 10% from the measured ones, and within 25% four times in five, though small ones can be far off."}, "notes": ["The gradients are for atoms at rest. Vzz is the tensor's principal value of largest size. A coupling is the size of eQVzz/h, for the isotope's tabulated quadrupole moment Q (Stone, IAEA, INDC(NDS)-0833, 2021). A site's number counts its element's sites in the structure's order.", "Spin–orbit coupling is left out, which can move the gradients at and beside In and Sn. In our tests it moved some heavy elements' by next to nothing, and Bi's in Bi₂Se₃ by over half.", "The gradient at Ni is less sure than the known error says. In our repeats of gradients over 0.3 × 10²¹ V/m² that passed our other checks, our DFT code's and VASP's sizes differed by over a quarter at 17 of 48 sites of Ni and 12 of 44 of Ir, against 4% of all others."], "structure": {"cell": {"a": 16.011, "b": 4.538, "c": 7.427, "beta": 109.4}, "sites": [["Y", "4i", 0.3451, 0, 0.0458], ["Y", "4i", 0.4082, 0, 0.6062], ["Ni", "4i", 0.2218, 0, 0.643], ["In", "2a", 0, 0, 0], ["Sn", "4i", 0.0709, 0, 0.675], ["Sn", "4i", 0.2031, 0, 0.2736]], "relaxed_in": "r²SCAN", "starting_structure": "a calculated one from the Open Quantum Materials Database"}, "values": {"sites": {"Y1": {"Vzz_1e21_V_per_m2": -6.68, "asymmetry": 0.6}, "Y2": {"Vzz_1e21_V_per_m2": -4.1, "asymmetry": 0.79}, "Ni": {"Vzz_1e21_V_per_m2": -1.76, "asymmetry": 0.5, "isotope": "61Ni", "quadrupole_coupling_size_MHz": 6.88, "highest_NQR_line_MHz": 3.58}, "In": {"Vzz_1e21_V_per_m2": -8.35, "asymmetry": 0.35, "Vzz_axis": "along b", "isotope": "115In", "quadrupole_coupling_size_MHz": 156, "highest_NQR_line_MHz": 25.7}, "Sn1": {"Vzz_1e21_V_per_m2": -12.2, "asymmetry": 0.72}, "Sn2": {"Vzz_1e21_V_per_m2": 14.2, "asymmetry": 0.47}}}, "ground_state": {"method": "r²SCAN", "program": "our DFT code", "energy_above_hull_meV_per_atom": 13, "magnetic_order": "none"}, "notes_on_the_results": {"notes": ["By Löwdin's projections, In's p orbital along the axis of Vzz holds 0.94 electrons, and the two across it 0.68 each on average. These counts move charge from anions to cations, so they compare only between sites with like neighbours, and to about 0.03 electron. In our tests such counts followed large changes of a gradient, but not always those of about 10%.", "At Y1, Y2, Ni, Sn1 and Sn2, a coarser mesh of k-points may change the gradient by up to a quarter, or by 0.04 × 10²¹ V/m² where it is small."]}, "run_times": {"this_property": ["Our DFT code, r²SCAN single point with electric field gradients, 2 runs (11 atoms): 16 s (432 k-points) and 36 s (864 k-points) on 16 vCPUs (AMD EPYC).", "Our DFT code, r²SCAN single point (11 atoms, 432 k-points): 20 s on 16 vCPUs (AMD EPYC).", "Together these used 19 vCPU-minutes."]}}